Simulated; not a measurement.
{"formula": "Sr2Au2Bi3", "space_group": "C2/m", "property": "optical response and colour of a metal", "method": {"name": "r²SCAN+rVV10", "program": "dft", "known_error": "In our tests on 21 metals, its reflectance near 633 nm missed the measured one by 4 percentage points in the median, but by 19 to 28 in copper, TiN and AuAl₂, and in an earlier test by 38 in VN."}, "notes": ["The spectrum is that of independent particles, without local fields or spin–orbit coupling. The free electrons' damping isn't calculated, but taken as 0.1 eV. The transitions between bands are smeared by 0.1 eV, and their lifetimes, which would smooth peaks and dips, are left out.", "A reflectance is a flat surface's at normal incidence, and the colour is that of its mirror reflection in daylight. They and ε are means over polarisations. The film is free-standing and has that mean ε, and the sunlight is AM1.5G. The sphere is far smaller than the wavelength, and a value for a range is a mean over photon energy.", "r²SCAN+rVV10 puts the filled d bands of Au too high, so any transitions from them begin too low, in a true metal by some tenths of an eV.", "The lowest plasmon is taken as the first energy at which ε₁ rises through zero with an ε₂ under 2, or under 5 if that zero is sharp. The strongest peak of energy loss can lie far higher. Over 8 eV ε₁ often grazes zero, so the plasmon can be many eV wide, and another zero could have counted. Its energy hasn't been tested against measurement."], "structure": {"cell": {"a": 11.623, "b": 4.601, "c": 8.009, "beta": 110.5}, "sites": [["Sr", "4i", 0.3595, 0, 0.2046], ["Au", "4i", 0.335, 0, 0.7781], ["Bi", "2a", 0, 0, 0], ["Bi", "4i", 0.1154, 0, 0.4475]], "relaxed_in": "r²SCAN+rVV10", "starting_structure": "a calculated one from the Alexandria database"}, "values": {"unscreened_plasma_energy_of_free_electrons_eV": 3.58, "least_unscreened_plasma_energy_over_polarisations_eV": 2.43, "polarisation_of_plasmon_and_onset": "in the direction in which the crystal conducts best", "lowest_plasmon_eV": 11.07, "interband_onset_eV": null, "reflectance_percent": {"450 nm": 52, "550 nm": 55, "633 nm": 58, "650 nm": 58}, "permittivity_at_633_nm": {"ε1": -4.6, "ε2": 18}, "interband_ε2": {"0.5 eV": 63, "0.75 eV": 45, "1 eV": 31, "1.25 eV": 27, "1.5 eV": 25, "2 eV": 17, "3 eV": 13, "5 eV": 6.5}, "plasmonic_quality_−ε1/ε2_at_633_nm": 0.26, "colour_CIELAB": {"L*": 79, "a*": 1, "b*": 3, "C*": 3}, "sunlight_absorbed_by_an_opaque_piece_percent": 42, "daylight_through_a_10_nm_film_percent": 29, "width_of_hyperbolic_range_eV": 0.0, "absorption_of_a_small_sphere_in_water_um2_per_um3": {"400 to 700 nm": 16, "700 to 1350 nm": 4.8}, "mean_interband_ε2_from_800_to_2500_nm": 36}, "ground_state": {"method": "r²SCAN+rVV10", "program": "dft", "energy_above_hull_meV_per_atom": 106, "magnetic_order": "none"}, "notes_on_the_results": {"notes": ["The free electrons' plasma energy is 3.58 eV (4.6 at 38° from c, 3.4 along b and 2.4 at 17° from a). The plasmon is given for light polarised in the direction in which the crystal conducts best. With the transitions between bands, the lowest plasmon lies at 11.07 eV, where that polarisation's ε₁ rises through zero and ε₂, with the free electrons' part, is 0.77.", "For light polarised in the direction in which the crystal conducts best, the ε₂ of the transitions between bands is already over 1 at 0.3 eV, the lowest energy that is looked at, so no onset is given. A clear window, in which it stays under 1 just above the plasmon, is looked for only where the plasmon lies under 5 eV.", "At 633 nm, by axis, ε is −20 + 20i at 37° from c, 0.72 + 15i along b and 5.3 + 19i at 17° from a. Depending on the polarisation, the reflectance runs from 48 to 75%, a contrast of 27 points.", "The absorption of a small sphere of it in water has no strong, clear peak between 0.5 and 5 eV, but rises to 84 μm² per μm³ by 5 eV. The sphere's plasmon needs ε₁ near −3.5 and a small ε₂.", "From 0.42 eV to 3.00 eV, ε₁ is negative for one polarisation and positive for another. But to count as hyperbolic it has to be larger in size than ε₂ in both, and no such range is 0.05 eV wide. Within that stretch it comes nearest at 0.94 eV, where ε is −36 + 55i at 35° from c and 13 + 21i at 15° from a."]}, "run_times": {"this_property": ["r²SCAN+rVV10 single point with independent-particle optics (7 atoms, 288 k-points, 117 bands, k·p interpolation between the k-points): 46 s on 16 vCPUs (AMD EPYC)."]}}